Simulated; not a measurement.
{"reaction": "InEtCl2 → InHCl2 + C2H4", "what": "β-Hydride elimination from Et in dichloro(ethyl)indium, in the gas", "ligands": {"Et": "ethyl"}, "about": "Each species is calculated as one uncharged molecule in vacuum, in its lowest form found, whatever its form in a real solid, liquid or vapour. Molecules are chosen to fill series, and some have never been made.", "series": ["β-Hydride elimination from Et in MEtCl2, in the gas", "β-Hydride elimination from X in InCl2X, in the gas", "β-Hydride elimination from Et in InEtZ2, in the gas"], "method": {"program": "The DFT code, in Gaussian basis sets, with all electrons and scalar relativity (X2C).", "structures": "Shapes, conformers and spins were searched with the learned potential OrbMol-v2. The lowest few of each spin were then relaxed in PBE0-D3(BJ), which also gave the harmonic vibrations. That used x2c-TZVPPall on C and H, and the energies' basis on other atoms.", "energies": "Single points on those structures, each with a search for lower electronic states, in x2c-TZVPPall (quadruple zeta from K on) with added diffuse functions, and with no counterpoise correction. Open shells are unrestricted, and so is a singlet where that lowers it. Each species has the spin that is lowest in ωB97M-V, which is the main method. ωB97M(2) is a double hybrid.", "CCSD(T)": "On restricted Hartree–Fock orbitals, in x2c-TZVPPall, plus MP2's change on going to x2c-QZVPPall with added diffuse functions. Hf to Hg instead have cc-pwCVTZ-PP and cc-pwCVQZ-PP, with core potentials. The valence is correlated, with any shells just under it, and the rest is frozen. It isn't extrapolated to a complete basis.", "thermal_terms": "An ideal gas at 1 bar, of rigid rotors with PBE0-D3(BJ)'s unscaled harmonic vibrations. The entropy of modes under about 100 cm⁻¹ is damped by Grimme's formula. Only one conformer counts, so entropies and free energies of floppy molecules are rough. All the methods share these terms, and the spin–orbit shift.", "charges_and_bond_orders": "Intrinsic charges and spin populations come from the DFT code's own form of intrinsic atomic orbitals, and bond orders are Wiberg–Mayer indices in similar orbitals.", "spin_orbit_coupling": "Its shift is that of self-consistent two-component PBE0, in a triple-zeta basis with spin–orbit core potentials on heavy atoms. A light degenerate radical has its first-order lowering instead, and a free F, Cl or Br atom has its hydride's shift plus that lowering (an atom's from the DFT code's built-in PBE atom)."}, "check_against_measurements": "This kind of step is unchecked, as the check had no such case. On 16 measured enthalpies of reductive elimination (of H2, CH4, SiH4 or a halogen, mostly from groups 13 and 14), ωB97M-V is off by a mean of 11 kJ/mol (3.7%), and passes the marks that were set beforehand.", "check_of_the_search": "Of 139 random reactions that were searched again, with 2.5 times the effort and other random starts, 0 of 263 species and 2 of 32 saddles came out over 4 kJ/mol lower. The largest fall in a barrier was 41 kJ/mol (13%). The reaction enthalpies moved by a mean of 0.1 kJ/mol (0.04%). That leaves out 1 whose repeat hadn't ended.", "products_less_reactants": {"enthalpy_at_298_K_kJ_per_mol": {"ωB97M-V": 111.6, "PBE0-D3(BJ)": 127.3, "r²SCAN-D4": 119.5, "ωB97M(2)": 115.7, "CCSD(T)": 113.1}, "agreement": "The 5 values agree on its sign. They span 16 kJ/mol, or 14% of ωB97M-V's.", "its_parts_kJ_per_mol": {"ωB97M-V electronic energy": 130.2, "spin–orbit shift": 0.0, "PBE0-D3(BJ) zero-point energy": -20.0, "heating to 298 K": 1.3}, "PBE0-D3(BJ)_entropy_at_298_K_J_per_mol_K": 141, "ωB97M-V_Gibbs_energy_at_1_bar_kJ_per_mol": {"298 K": 69, "500 K": 38, "700 K": 7}, "D3(BJ)_dispersion's_part_of_PBE0's_value_kJ_per_mol": 8.0}, "barrier": {"path": "One step, in the reactant's spin, in which a hydrogen moves from the ligand's β carbon to the centre, through a four-membered ring. No other mechanism was searched, and one may be faster.", "search": "It's the lowest found in 16 tries with the learned potential OrbMol-v2, refined in PBE0-D3(BJ). It was followed downhill to both sides in PBE0-D3(BJ) too.", "check_against_measurements": "This reaction counts as unchecked, as the check had too few cases like it. A check on 9 measured activation energies (of β-hydride elimination from alkyls of B, Al and Ga, and of the decay of SiH4, Si2H6 and GeH4) missed its marks, as only 5 gave a saddle in PBE0. With ωB97M-V added for such saddles, 9 of the same cases give one, and ωB97M-V is off by a mean of 10 kJ/mol (6.3%), and most on Si2H6, whose saddle lies under its products. Its changes between like molecules are 83% off, and too few are clear for a verdict.", "from_the_separate_reactants_to_the_saddle_without_tunnelling": {"enthalpy_at_298_K_kJ_per_mol": {"ωB97M-V": 204.3, "PBE0-D3(BJ)": 204.5, "r²SCAN-D4": 195.8, "ωB97M(2)": 206.5, "CCSD(T)": 208.1}, "agreement": "The 5 values agree on its sign. They span 12 kJ/mol, or 6% of ωB97M-V's.", "its_parts_kJ_per_mol": {"ωB97M-V electronic energy": 220.8, "spin–orbit shift": 0.0, "PBE0-D3(BJ) zero-point energy": -14.6, "heating to 298 K": -1.9}, "PBE0-D3(BJ)_entropy_at_298_K_J_per_mol_K": -18, "ωB97M-V_Gibbs_energy_at_1_bar_kJ_per_mol": {"298 K": 210, "500 K": 212, "700 K": 214}, "D3(BJ)_dispersion's_part_of_PBE0's_value_kJ_per_mol": -1.6}, "saddle_in_PBE0-D3(BJ)": {"imaginary_wavenumber_cm⁻¹": 974, "breaking": [{"bond": "C–H", "length_Å": 1.687, "order": 0.34}, {"bond": "In–C", "length_Å": 2.286, "order": 0.48}], "forming": [{"bond": "In–H", "length_Å": 1.859, "order": 0.47}], "moving_hydrogen's_intrinsic_charge_e": -0.13, "centre's_intrinsic_charge_e": 0.92, "atoms_Å": "In 0.000 0.000 0.000; C -0.111 -1.437 1.962; C -1.371 -1.240 1.344; H 0.424 -2.368 1.821; H 1.207 -0.661 1.249; H 0.135 -0.907 2.875; H -2.072 -0.560 1.811; H -1.779 -2.042 0.742; Cl 0.337 -1.027 -2.048; Cl -0.316 2.270 0.329"}}, "rates": {"method": "Transition-state theory for this one path, with no tunnelling or recrossing. It's capped where the step or its reverse would outrun the collisions of hard spheres 5 Å across. It's the forward rate alone, in the high-pressure limit, so a small molecule at a reactor's pressure can be far slower, and a surface far faster. The rates aren't checked against measurements, and an error of 10 kJ/mol changes one 8-fold at 300 °C. The methods share their entropies, whose error can be tenfold too, and isn't in the spread.", "200 °C": {"log10_of_the_rate_per_s": {"ωB97M-V": -10.4, "PBE0-D3(BJ)": -10.4, "r²SCAN-D4": -9.4, "ωB97M(2)": -10.6, "CCSD(T)": -10.8}, "spread_across_methods_in_powers_of_ten": 1.4, "in_ωB97M-V": {"set_by": "the saddle", "ΔH_kJ_per_mol": 204, "log10_of_the_prefactor_of_exp(−ΔH/RT)_per_s": 12.2}}, "300 °C": {"log10_of_the_rate_per_s": {"ωB97M-V": -6.3, "PBE0-D3(BJ)": -6.3, "r²SCAN-D4": -5.5, "ωB97M(2)": -6.5, "CCSD(T)": -6.7}, "spread_across_methods_in_powers_of_ten": 1.1, "in_ωB97M-V": {"set_by": "the saddle", "ΔH_kJ_per_mol": 204, "log10_of_the_prefactor_of_exp(−ΔH/RT)_per_s": 12.3}}, "400 °C": {"log10_of_the_rate_per_s": {"ωB97M-V": -3.4, "PBE0-D3(BJ)": -3.4, "r²SCAN-D4": -2.8, "ωB97M(2)": -3.6, "CCSD(T)": -3.7}, "spread_across_methods_in_powers_of_ten": 1.0, "in_ωB97M-V": {"set_by": "the saddle", "ΔH_kJ_per_mol": 204, "log10_of_the_prefactor_of_exp(−ΔH/RT)_per_s": 12.4}}}, "species": [{"species": "InEtCl2", "name": "dichloro(ethyl)indium", "formula": "C2H5Cl2In", "spin": "singlet", "starts_relaxed": {"by the learned potential": 24, "by DFT, until clearly higher": 2}, "in_PBE0-D3(BJ)": {"bonds_to_the_centre": [{"ligand": "Et", "count": 1, "distances_Å": {"In–C": 2.145}, "bond_order": 0.86, "relaxed_force_constant_N_per_m": 188, "ligand's_intrinsic_charge_e": -0.2}, {"ligand": "Cl", "count": 2, "distances_Å": {"In–Cl": 2.332}, "bond_order": 0.88, "relaxed_force_constant_N_per_m": 196, "ligand's_intrinsic_charge_e": -0.4}], "angles_degrees": {"C–In–Cl": [122, 127], "Cl–In–Cl": [112]}, "centre's_charge_e": {"intrinsic": 0.98, "Bader": 1.43}, "dipole_moment_D": 4.08, "highest_filled_level_eV": -8.17, "orbital_gap_eV": 6.48, "zero_point_energy_kJ_per_mol": 175.5, "entropy_at_298_K_J_per_mol_K": 390, "strongest_harmonic_infrared_bands_[cm⁻¹,km/mol]": [[349, 35], [362, 82], [1199, 36], [3044, 26], [3137, 15]], "atoms_Å": "In 0.000 0.000 0.000; C 0.456 -2.285 2.016; C -0.516 -1.153 1.733; H 0.516 -2.991 1.187; H 1.468 -1.920 2.200; H 0.145 -2.845 2.902; H -0.575 -0.442 2.559; H -1.531 -1.516 1.556; Cl 1.829 -0.542 -1.341; Cl -1.114 1.882 -0.794"}}, {"species": "InHCl2", "name": "dichlorohydridoindium", "formula": "HCl2In", "spin": "singlet", "starts_relaxed": {"by the learned potential": 16, "by DFT, until clearly higher": 3}, "in_PBE0-D3(BJ)": {"bonds_to_the_centre": [{"ligand": "H", "count": 1, "distances_Å": {"In–H": 1.695}, "bond_order": 0.89, "relaxed_force_constant_N_per_m": 211, "ligand's_intrinsic_charge_e": -0.16}, {"ligand": "Cl", "count": 2, "distances_Å": {"In–Cl": 2.314}, "bond_order": 0.92, "relaxed_force_constant_N_per_m": 215, "ligand's_intrinsic_charge_e": -0.38}], "angles_degrees": {"Cl–In–Cl": [112], "Cl–In–H": [124]}, "centre's_charge_e": {"intrinsic": 0.91, "Bader": 1.44}, "dipole_moment_D": 2.55, "highest_filled_level_eV": -8.94, "orbital_gap_eV": 6.95, "zero_point_energy_kJ_per_mol": 21.4, "entropy_at_298_K_J_per_mol_K": 312, "strongest_harmonic_infrared_bands_[cm⁻¹,km/mol]": [[360, 161], [378, 42], [465, 40], [1901, 87]], "atoms_Å": "In 0.000 0.000 0.000; H -1.133 -0.720 -1.036; Cl 2.252 -0.532 0.026; Cl -0.516 1.632 1.557"}}, {"species": "C2H4", "name": "ethylene", "formula": "C2H4", "smiles": "C=C", "spin": "singlet"}], "run_times": ["search over shapes, conformers and spins, with the learned potential OrbMol-v2, 3 runs (4 to 10 atoms): 14 to 42 s each on 4 vCPUs (AMD EPYC).", "PBE0-D3(BJ) relaxations and vibrations, in the DFT code, 3 runs (4 to 10 atoms): 10 to 228 s each on 4 vCPUs (AMD EPYC).", "single points in four functionals, with PBE0's charges and bond orders, in the DFT code, 4 runs (4 to 10 atoms): 17 to 123 s each on 4 vCPUs (AMD EPYC).", "PBE0 single points without and with spin–orbit coupling, in the DFT code, 4 runs (4 to 10 atoms): 3 to 14 s each on 4 vCPUs (AMD EPYC).", "CCSD(T) in a triple-zeta basis, and MP2 in a quadruple-zeta one, in the DFT code, 2 runs (10 atoms): 55 to 59 s each on 16 vCPUs (AMD EPYC).", "CCSD(T) in a triple-zeta basis, and MP2 in a quadruple-zeta one, in the DFT code (4 atoms): 13 s on 8 vCPUs (AMD EPYC).", "CCSD(T) in a triple-zeta basis, and MP2 in a quadruple-zeta one, in the DFT code (6 atoms): 5 s on 4 vCPUs (AMD EPYC).", "search for the saddle point, with the learned potential OrbMol-v2 (10 atoms): 142 s on 4 vCPUs (AMD EPYC).", "PBE0-D3(BJ) saddle search and vibrations, in the DFT code (10 atoms): 329 s on 4 vCPUs (AMD EPYC)."]}